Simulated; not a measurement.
{"material": "amorphous SiO₂/largely crystalline HfO₂ with an oxide layer of Tm, at 10.9×10¹⁴ cations/cm²", "family": "thinner and thicker dipole layers between amorphous silica and largely crystalline hafnia", "design": {"dopant": "Tm", "codopant": null, "share": 50, "cations": 12}, "added_cations_1e14_per_cm2": {"Tm": 10.88}, "method": "Learned potentials made this structure. NEP89 quenched the two films, and PET-MAD relaxed them, and then, with every mass set to 25 u, melted the middle of the stack at 5000 K, held it at 3200 K for 4.5 ps, cooled it to 1400 K in 9 ps and then to 100 K, and relaxed it. r²SCAN in our DFT code at 500 eV (PAW, Γ point, dipole correction) then relaxed it for up to 12 steps, towards 0.12 eV/Å. Atoms tagged 0 stayed where the potentials put them, and those tagged 2 moved as one body. The undoped stacks' and crystalline oxides' values were calculated beforehand in our DFT code, with the same PAW files. A threshold shift is the vacuum step of a blank, which is the same stack with a layer of HfO₂, less this stack's. The learned potential is poor for open 4f shells, so it melted Lu in place of Tm, and only the DFT relaxation tells the two apart. There Tm is trivalent, with its 4f electrons held in the core, so their levels are left out of the gap. The blank's layer has as many cations as this one. What HSE06 adds to the blank is taken from a blank with eight. No cell was tested for whether bonds still join the silica to the hafnia.", "check_against_measurements": "At this dose the method failed its check. With La, Al and Y, mean shifts from the blank were 0.37 V off, where predicting no shift gives 0.29, though the three came out in the measured order. From the stack with no layer, which wasn't the check's zero, they were 0.20 V off. The measured values were interpolated or scaled from other doses, and the other elements and quantities are unchecked at this one. No measured shift was compared for Tm.", "limits": "There is no silicon channel, gate metal or fixed charge, and the layer was put at the interface by hand. The potentials have no explicit long-range electrostatics. PET-MAD's energies favour large dipoles more than r²SCAN's do, so it probably exaggerates differences between layers. The slab's free faces can set its gap. The melt's height is fixed by an assumed volume for each oxide, which the added thickness mostly repeats.", "note": "This is one small glass. Its step scatters from glass to glass by 0.6 to 1.2 V, depending on the layer, so only the mean of many is a prediction. A state's shares are as our DFT code divides it among the atoms, and another division would give other shares.", "caution": "Some of these results are doubtful; see the notes after them.", "zero_of_the_shifts": "The blank only adds HfO₂ to HfO₂, which should shift nothing, yet its vacuum step lies 0.41 ± 0.05 V from that of the stack with no layer, for an unknown cause. So the zero of these shifts is unsure by about that much, and those from the blank were mostly more negative than the measured ones. This layer's mean shift is negative from the blank and positive from the stack with no layer, so the calculation doesn't show which way it moves a threshold.", "threshold_shift_of_all_cells_V": {"mean": -0.392, "standard_error": 0.08, "cells": 128, "mean_from_the_stack_with_no_layer": 0.018}, "r2SCAN": {"vacuum_step_hafnia_less_silica_eV": -2.049, "slab_gap_eV": 3.963, "highest_filled_state_shares": {"O": 0.96, "Si": 0.03, "Hf": 0.0, "Tm": 0.01}, "lowest_empty_state_shares": {"O": 0.4, "Si": 0.0, "Hf": 0.6, "Tm": 0.0}, "threshold_shift_V": 0.797, "largest_force_left_eV_per_angstrom": 0.065, "dopants": {"Tm": {"effective_coordination_number": 5.04, "oxygen_bond_angstrom": 2.214, "share_of_its_oxygens_on_Si": 0.5, "share_of_its_oxygens_on_Hf": 0.55}}, "Si_O_Si_bridges": 39, "oxygens_on_one_Si": 18, "O_O_bonds": 0}, "structure_from_the_learned_potentials": {"cell_angstrom": [10.5, 10.5, 30.0], "elements": "O O O O Si O O Si Si Si O O Si O O O O Si Si O O O O O Si Si O Si O O O O O Si Si Si O Si Si Si Si O O O O O O Si O O O O O O O O O O Si Si Si O O Si O O Si O O O Si O O O Hf O O Hf O O O Hf O O Hf O Hf Hf O O O O Hf Hf Hf O O O Hf Hf O O O O O O O Hf Hf Hf Hf O O Hf Hf O O O O Hf O O Hf Hf O Hf O Hf O O O Hf O O O O O O Hf O O O O O O Tm Tm Tm O Tm O Tm Tm Tm O O O O O O O O Tm O O Tm O Tm Tm O Tm O O O", "tags": "010010111110011101101110100110101000000001110010011010100001000001101110212112121222212221121112211222222211111112221111121121121212121222221211111111111111111111111111111111", "positions_angstrom": [[6.782, 2.084, 7.268], [8.254, 5.888, 9.753], [2.41, 1.189, 8.066], [6.141, 0.869, 5.028], [0.413, 7.148, 14.624], [6.708, 7.78, 6.297], [5.35, 9.216, 14.439], [1.071, 3.08, 12.623], [9.617, 5.049, 9.434], [6.306, 1.368, 11.189], [0.103, 5.468, 10.7], [4.824, 8.987, 5.149], [7.979, 6.825, 6.715], [10.36, 2.552, 11.715], [4.633, 6.216, 9.581], [0.175, 7.039, 13.034], [10.348, 5.186, 7.95], [2.709, 0.26, 9.483], [8.195, 7.531, 9.604], [9.706, 1.882, 7.671], [2.042, 0.82, 10.845], [9.649, 6.266, 15.379], [9.135, 3.519, 9.661], [5.014, 4.557, 7.465], [9.096, 2.358, 10.762], [10.426, 5.354, 6.335], [1.465, 5.712, 5.883], [10.164, 5.635, 12.275], [2.162, 9.266, 9.07], [2.702, 5.34, 8.161], [8.6, 5.405, 12.542], [10.083, 3.88, 5.778], [0.595, 4.552, 13.11], [9.359, 0.531, 8.505], [7.016, 2.098, 5.655], [4.957, 0.007, 5.757], [5.346, 5.989, 5.207], [6.513, 0.741, 8.125], [1.21, 9.049, 7.789], [5.143, 7.518, 5.816], [9.977, 2.309, 6.124], [6.801, 8.28, 9.943], [1.134, 2.007, 13.832], [1.638, 6.225, 15.177], [9.336, 6.486, 5.839], [7.905, 10.429, 8.144], [4.143, 10.245, 10.112], [2.366, 6.455, 7.034], [0.948, 1.643, 5.789], [9.194, 8.22, 10.662], [6.201, 1.293, 9.591], [7.331, 5.355, 6.904], [0.279, 8.589, 15.3], [8.602, 1.874, 5.315], [3.978, 3.665, 9.846], [1.222, 7.476, 7.579], [6.362, 3.542, 5.255], [3.753, 7.246, 6.68], [2.174, 0.802, 6.469], [4.825, 8.034, 13.411], [5.979, 4.816, 6.185], [10.334, 9.829, 8.064], [5.356, 10.391, 7.354], [4.13, 4.898, 8.782], [1.809, 9.721, 6.441], [7.637, 2.283, 11.518], [4.114, 3.497, 11.456], [3.577, 0.885, 5.649], [9.324, 0.899, 10.075], [4.872, 2.025, 11.738], [8.151, 7.0, 15.205], [8.545, 7.534, 8.035], [7.657, 5.439, 23.145], [3.66, 3.997, 15.889], [2.405, 6.558, 23.442], [8.147, 9.061, 19.263], [2.36, 1.856, 20.926], [9.407, 1.306, 23.443], [5.922, 9.149, 20.626], [7.655, 7.965, 22.953], [7.511, 6.162, 19.22], [4.155, 3.974, 24.542], [4.147, 2.718, 22.959], [5.906, 7.931, 24.905], [2.405, 1.309, 23.443], [7.471, 2.818, 16.624], [5.907, 6.557, 23.437], [4.155, 9.223, 24.54], [2.408, 5.124, 24.972], [7.972, 8.035, 16.44], [0.433, 2.853, 16.41], [0.652, 7.964, 22.956], [7.535, 7.885, 20.757], [2.441, 5.822, 19.611], [4.37, 2.551, 20.705], [5.909, 5.122, 24.965], [0.654, 2.715, 22.96], [9.264, 0.302, 16.494], [3.954, 9.988, 15.889], [5.907, 1.307, 23.442], [9.406, 2.679, 24.913], [2.403, 7.931, 24.911], [5.906, 10.371, 24.968], [2.407, 10.373, 24.969], [4.155, 0.192, 23.149], [7.655, 2.715, 22.957], [5.887, 6.692, 21.305], [9.502, 5.57, 19.713], [7.705, 2.453, 20.87], [0.423, 2.753, 20.822], [4.106, 8.258, 20.865], [0.875, 4.638, 20.049], [4.209, 6.949, 19.286], [0.656, 9.22, 24.54], [7.656, 9.219, 24.538], [9.407, 10.37, 24.97], [5.558, 4.673, 17.786], [0.376, 1.856, 19.014], [5.869, 10.448, 16.963], [2.034, 0.456, 18.999], [9.247, 6.83, 21.225], [7.656, 0.19, 23.151], [3.497, 6.115, 15.94], [5.574, 5.441, 19.657], [9.405, 7.928, 24.908], [9.309, 2.114, 17.498], [2.359, 5.603, 17.628], [7.658, 3.973, 24.538], [5.958, 1.338, 21.286], [9.405, 5.122, 24.967], [9.104, 3.889, 20.766], [0.656, 3.971, 24.544], [6.142, 3.788, 20.622], [5.905, 2.682, 24.91], [3.302, 9.823, 20.047], [0.656, 0.188, 23.15], [0.658, 5.437, 23.151], [2.405, 2.682, 24.915], [9.408, 6.556, 23.438], [4.147, 7.967, 22.955], [9.447, 1.448, 21.373], [4.155, 5.441, 23.15], [3.685, 8.047, 16.43], [2.498, 6.935, 21.26], [2.523, 10.418, 14.472], [4.791, 8.127, 10.359], [2.492, 2.25, 15.491], [7.472, 4.86, 17.11], [2.633, 3.24, 12.127], [6.574, 5.641, 12.999], [7.884, 1.606, 19.042], [9.69, 8.715, 17.779], [3.473, 0.28, 12.292], [7.358, 9.854, 15.33], [7.874, 7.868, 13.916], [5.049, 4.542, 12.186], [7.132, 5.733, 15.216], [10.37, 6.677, 18.267], [8.772, 10.332, 13.722], [0.822, 9.579, 18.642], [3.734, 4.414, 20.097], [4.505, 1.461, 15.248], [6.337, 0.067, 19.071], [4.55, 6.641, 14.216], [9.302, 4.241, 17.997], [7.907, 9.049, 12.082], [2.764, 0.735, 17.158], [5.284, 2.52, 16.89], [0.497, 5.007, 16.808], [5.962, 7.584, 12.294], [0.1, 0.133, 14.647], [3.711, 8.631, 12.394], [6.31, 10.468, 11.949], [4.739, 1.796, 18.914]]}, "structure_after_r2SCAN": {"cell_angstrom": [10.5, 10.5, 30.0], "elements": "O O O O Si O O Si Si Si O O Si O O O O Si Si O O O O O Si Si O Si O O O O O Si Si Si O Si Si Si Si O O O O O O Si O O O O O O O O O O Si Si Si O O Si O O Si O O O Si O O O Hf O O Hf O O O Hf O O Hf O Hf Hf O O O O Hf Hf Hf O O O Hf Hf O O O O O O O Hf Hf Hf Hf O O Hf Hf O O O O Hf O O Hf Hf O Hf O Hf O O O Hf O O O O O O Hf O O O O O O Tm Tm Tm O Tm O Tm Tm Tm O O O O O O O O Tm O O Tm O Tm Tm O Tm O O O", "tags": "010010111110011101101110100110101000000001110010011010100001000001101110212112121222212221121112211222222211111112221111121121121212121222221211111111111111111111111111111111", "positions_angstrom": [[6.782, 2.084, 7.268], [8.313, 5.894, 9.79], [2.41, 1.189, 8.066], [6.141, 0.869, 5.028], [0.706, 7.168, 14.488], [6.708, 7.78, 6.297], [5.623, 9.186, 14.353], [1.171, 3.081, 12.547], [9.662, 5.04, 9.436], [6.355, 1.402, 11.179], [0.22, 5.432, 10.646], [4.824, 8.987, 5.149], [7.979, 6.825, 6.715], [10.412, 2.545, 11.708], [4.67, 6.201, 9.57], [0.466, 7.048, 12.901], [10.348, 5.186, 7.95], [2.747, 0.252, 9.465], [8.283, 7.532, 9.603], [9.706, 1.882, 7.671], [2.157, 0.827, 10.855], [9.93, 6.291, 15.228], [9.158, 3.518, 9.67], [5.014, 4.557, 7.465], [9.134, 2.364, 10.77], [10.426, 5.354, 6.335], [1.465, 5.712, 5.883], [10.347, 5.65, 12.224], [2.149, 9.28, 9.074], [2.702, 5.34, 8.161], [8.792, 5.489, 12.531], [10.083, 3.88, 5.778], [0.69, 4.528, 13.103], [9.359, 0.531, 8.505], [7.016, 2.098, 5.655], [4.957, 0.007, 5.757], [5.346, 5.989, 5.207], [6.513, 0.741, 8.125], [1.21, 9.049, 7.789], [5.143, 7.518, 5.816], [9.977, 2.309, 6.124], [6.917, 8.33, 9.921], [1.363, 1.982, 13.708], [1.946, 6.263, 15.033], [9.336, 6.486, 5.839], [7.905, 10.429, 8.144], [4.201, 10.215, 10.028], [2.366, 6.455, 7.034], [0.948, 1.643, 5.789], [9.33, 8.212, 10.61], [6.248, 1.334, 9.586], [7.331, 5.355, 6.904], [0.558, 8.605, 15.173], [8.602, 1.874, 5.315], [4.021, 3.629, 9.782], [1.222, 7.476, 7.579], [6.362, 3.542, 5.255], [3.753, 7.246, 6.68], [2.174, 0.802, 6.469], [5.096, 8.014, 13.331], [5.979, 4.816, 6.185], [10.334, 9.829, 8.064], [5.356, 10.391, 7.354], [4.13, 4.898, 8.782], [1.809, 9.721, 6.441], [7.679, 2.315, 11.544], [4.175, 3.513, 11.386], [3.577, 0.885, 5.649], [9.31, 0.888, 10.09], [4.918, 2.049, 11.705], [8.432, 7.039, 15.041], [8.545, 7.534, 8.035], [8.012, 5.392, 22.943], [3.955, 3.992, 15.758], [2.76, 6.511, 23.24], [8.477, 9.033, 19.083], [2.704, 1.777, 20.74], [9.762, 1.26, 23.241], [6.3, 9.09, 20.511], [8.01, 7.918, 22.751], [7.861, 6.114, 19.048], [4.51, 3.928, 24.34], [4.502, 2.671, 22.756], [6.261, 7.884, 24.702], [2.76, 1.262, 23.241], [7.836, 2.827, 16.423], [6.262, 6.51, 23.234], [4.51, 9.177, 24.338], [2.763, 5.077, 24.769], [8.256, 8.001, 16.339], [0.734, 2.811, 16.24], [1.008, 7.918, 22.753], [7.902, 7.825, 20.546], [2.787, 5.784, 19.436], [4.713, 2.524, 20.519], [6.264, 5.076, 24.763], [1.009, 2.668, 22.758], [9.574, 0.258, 16.37], [4.247, 9.973, 15.775], [6.262, 1.26, 23.239], [9.762, 2.632, 24.711], [2.758, 7.884, 24.709], [6.261, 10.324, 24.766], [2.762, 10.326, 24.767], [4.51, 0.145, 22.947], [8.01, 2.668, 22.755], [6.235, 6.64, 21.111], [9.869, 5.53, 19.529], [8.052, 2.41, 20.669], [0.76, 2.702, 20.622], [4.482, 8.207, 20.657], [1.233, 4.595, 19.896], [4.566, 6.896, 19.09], [1.011, 9.173, 24.338], [8.012, 9.172, 24.336], [9.762, 10.323, 24.768], [5.926, 4.627, 17.612], [0.711, 1.812, 18.832], [6.145, 10.459, 16.824], [2.387, 0.421, 18.844], [9.612, 6.782, 21.042], [8.012, 0.143, 22.949], [3.801, 6.109, 15.808], [5.924, 5.385, 19.478], [9.76, 7.881, 24.706], [9.623, 2.099, 17.328], [2.659, 5.578, 17.472], [8.013, 3.926, 24.336], [6.303, 1.284, 21.077], [9.76, 5.075, 24.765], [9.447, 3.832, 20.545], [1.012, 3.925, 24.342], [6.482, 3.745, 20.459], [6.26, 2.636, 24.707], [3.788, 9.795, 19.763], [1.012, 0.142, 22.948], [1.013, 5.39, 22.949], [2.76, 2.635, 24.713], [9.763, 6.509, 23.236], [4.502, 7.92, 22.753], [9.787, 1.399, 21.176], [4.51, 5.394, 22.948], [3.982, 8.04, 16.32], [2.855, 6.917, 21.071], [2.796, 10.426, 14.381], [4.899, 8.122, 10.314], [2.808, 2.224, 15.315], [7.835, 4.896, 16.921], [2.692, 3.342, 12.022], [6.73, 5.588, 12.876], [8.178, 1.571, 18.845], [10.041, 8.707, 17.6], [3.652, 0.236, 12.241], [7.643, 9.867, 15.22], [8.197, 8.022, 13.836], [5.136, 4.551, 12.087], [7.399, 5.787, 15.043], [10.703, 6.641, 18.079], [8.983, 10.452, 13.594], [1.196, 9.517, 18.528], [4.074, 4.374, 19.924], [4.823, 1.443, 15.076], [6.597, 0.035, 18.952], [4.855, 6.602, 14.111], [9.646, 4.21, 17.828], [8.056, 9.144, 11.971], [3.061, 0.744, 17.007], [5.644, 2.494, 16.709], [0.82, 4.98, 16.602], [6.23, 7.583, 12.226], [0.334, 0.161, 14.498], [3.93, 8.573, 12.36], [6.337, 10.491, 11.922], [5.06, 1.79, 18.736]]}, "notes_on_the_results": {"known_limit": "Where our DFT code holds a lanthanide's 4f shell in the core, it uses pslibrary's PAW files with an added f projector. That projector was set by agreement with VASP, so a repeat in VASP isn't wholly independent. "}, "run_times": ["melt and quench of 2 cells with the learned potential PET-MAD, 64 runs (174 atoms): 3,238 to 5,021 s each on 4 vCPUs (AMD EPYC).", "r²SCAN relaxation in our DFT code, 128 runs (174 atoms): 156 to 1,093 s each on 16 vCPUs (AMD EPYC, Intel Xeon).", "HSE06 single point in our DFT code, 4 runs (174 atoms): 609 to 1,750 s each on 16 vCPUs (AMD EPYC, Intel Xeon)."]}